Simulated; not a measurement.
{"title": "On fluorinated wurtzite ZnO(10-10), with 11.9 F per nm², Al(NMe₂)₃ hands one NMe₂ to one Zn atom, and leaves with one of the surface's halogen atoms", "sort": "barrier of a ligand exchange", "process": "A model of a step in thermal atomic layer etching. Materials and reagents are varied systematically, so this pair needn't be a known or workable etch.", "equation": "F* + Al(NMe₂)₃ → NMe₂* + AlF(NMe₂)₂", "notation": "A star marks what is bound to the surface. Each gas is the one written molecule, though some would condense or form dimers, as those of Al and Ga do strongly. NMe₂ is dimethylamide.", "surface": "fluorinated wurtzite ZnO(10-10), with 11.9 F per nm². The reacting atom is one of the top Zn atoms, chosen for its bonds to F. It starts with 4 F and 1 O as neighbours, of which no F is terminal. Only paths that hand the ligand to that atom were searched.", "series": [{"series": "On fluorides and fluorinated surfaces, Al(NMe₂)₃ hands one NMe₂ to a metal atom, and leaves with one of the surface's halogen atoms", "what_changes": "the surface", "here": "fluorinated wurtzite ZnO(10-10), with 11.9 F per nm²"}, {"series": "On fluorinated wurtzite ZnO(10-10), with 11.9 F per nm², a reagent hands one NMe₂ to one Zn atom, and leaves with one of the surface's halogen atoms", "what_changes": "the reagent", "here": "Al(NMe₂)₃"}, {"series": "On fluorinated wurtzite ZnO(10-10), with 11.9 F per nm², M(NMe₂)₃ hands one NMe₂ to one Zn atom, and leaves with one of the surface's halogen atoms", "what_changes": "the central atom M", "here": "Al"}, {"series": "On fluorinated wurtzite ZnO(10-10), with 11.9 F per nm², AlL₃ hands one L to one Zn atom, and leaves with one of the surface's halogen atoms", "what_changes": "the ligand L", "here": "NMe₂"}], "method": {"slab": "The slab was cut from the bulk crystal, with 4 bilayers, of which the lowest 2 are held. Some of the top layer's O were each exchanged for two F, at places that were sought with the learned potential PET-MAD and ranked in r²SCAN+rVV10. That layer is an oxyfluoride, with about a quarter of the F below the surface. Its back has the same ending, which is held too. For this record DFT relaxed all but the 72 held atoms of the slab's 144 (Zn₆₄O₄₈F₃₂), in a periodic cell of 12.23 by 12.23 Å at 116° (1.34 nm²) that is 30 Å high.", "dft": "Plane-wave PAW DFT, with a cutoff of 570 eV (around which the plane waves fade out), the Γ point alone, Gaussian smearing of 0.02 eV and a dipole correction. Each gas is one molecule in a box, at the same cutoff. Structures were converged on r²SCAN+rVV10's own forces, to 0.03 eV/Å unless a doubt says otherwise, by our optimiser, in which a learned potential only chooses the next point. Each energy is then a single point with a search for lower electronic states, magnetic ones included. The values in HSE06-D3(BJ), rev-vdW-DF2 and RPBE are such single points on r²SCAN+rVV10's structures, and not those methods' own minima or saddles. RPBE has no dispersion term, so can put a state that dispersion binds, as it does a large adsorbed molecule, far too high.", "search": "Paths were searched with the potential PET-MAD (PET-MAD-S 1.6, learned from r²SCAN without spin), with D3(BJ) added. From 48 choices of reacting atoms it relaxed 200 poses with the bonds half made, tried to climb from 36 of them to saddles, and drove the bonds from 20 other starts, and found 27 paths, repeats included. The choices were of these sorts: Al goes to a bridging F of the same Zn atom; Al goes to a bridging F that isn't bonded to that Zn atom. 5 of the lowest paths were then tried in the DFT run that was kept. The record gives one that runs downhill from the gas if there is one, and otherwise the lowest, preferring those without side reactions. Each saddle has a negative curvature in DFT, and was followed down on both sides. A lower path, or another reaction altogether, may exist. Any barrier between the gas and the path's start wasn't searched for in DFT. Where a path's products lie above its saddle, it was ranked mostly by their energy in the potential. The potential also searched for deeper bound states, from about 30 starts in which the ligand had already passed.", "zero_point_terms": "They are harmonic, from the vibrations of 15 atoms at and around the reacting bonds, with all the others held. None is given for a value whose free molecule isn't wholly among those atoms.", "warnings": "The optimiser's points go through the program's interface for dynamics, which can warn of a trajectory's energy whenever the search jumps to an unrelated structure. A real change of electronic state at a given structure shows against its single point, and is then listed as a doubt."}, "known_errors": ["This sort missed our check against the temperatures at which chlorosilanes begin to exchange Cl for F on fluoride powders, which tests only an order. Over 14 cases, the path's highest point over the free reagent in r²SCAN+rVV10 put 16 of 22 like pairs (73%) in the measured order, where the mark was 75% and chance gives 50%. No other reagent or sort of surface was tested. Si(CH₃)₄, which doesn't react, lay above SiCl₄ on 5 of the 5 fluorides that have both values, where the mark was 5 of 6. No single step's measured barrier was found.", "A search with twice the effort and another seed led DFT to a highest saddle or a product over 0.1 eV lower in 8 of 28 repeated cases (by up to 1.19 eV), and to another sort of outcome in 3. On bare oxides alone, it found a lower one in 4 of 7. A finer k-mesh changed 14 cases' energies by 0.003 eV on average (0.4% of their mean size), and by at most 0.01.", "Molecules and crystals passed our check of the changes between like cases, against measured or tabulated enthalpies, which include the vibrations that these energies lack. r²SCAN+rVV10's mean errors, with their shares of the enthalpies' mean size, were 0.17 eV (5%) for 19 sublimations of halides, 0.10 eV (9%) for 13 gaseous dimers and adducts, 0.31 eV (33%) for 9 gas reactions that each exchange two to four F for Cl (half of it from InF₃ alone) and 0.33 eV (35%) for 4 reactions that form gaseous acetylacetonates. In the first two groups its values mostly lie above the enthalpies. On r²SCAN+rVV10's structures the four shares were 4, 8, 50 and 52% in HSE06-D3(BJ); 11, 10, 39 and 46% in rev-vdW-DF2; 43, 42, 41 and 53% in RPBE; 4, 5, 35 and 24% in ωB97M-V.", "Energies are electronic ones, extrapolated to no smearing, with no zero-point, thermal or entropy terms and no spin–orbit coupling. They hold for this slab and coverage, and the slab's size wasn't varied for this case."], "doubts": ["Some of these results are doubtful; see the notes after them."], "reacting_bonds": {"site_and_mechanism": "Al goes to a bridging F that isn't bonded to that Zn atom", "bonds_to_form": ["N146–Zn131", "Al145–F138"], "bonds_to_break": ["Al145–N146"]}, "outcome": "Two saddles were found on the path. This path's largest rise is from the path's end to the products apart. Off this path, a larger rise is the leaving molecule's desorption (with any later settling of the surface), after the exchange, from the most strongly bound state that a separate search found.", "values": [{"quantity": "barrier", "definition": "The energy of saddle 2 less that of the path's start. It's the path's largest rise from a minimum to a later saddle.", "eV": {"r²SCAN+rVV10": 0.86, "HSE06-D3(BJ)": 1.03, "rev-vdW-DF2": 0.86, "RPBE": 1.14}, "agreement": "The slab's 3 methods with dispersion span 0.17 eV, or 20% of r²SCAN+rVV10's value.", "zero_point_term_to_add_eV": {"r²SCAN+rVV10": -0.02}}, {"quantity": "saddle's energy from the gas", "definition": "The energy of saddle 2 less that of the reactants apart. It's negative where the saddle lies below the gas's level.", "eV": {"r²SCAN+rVV10": -1.68, "HSE06-D3(BJ)": -1.12, "rev-vdW-DF2": -1.5, "RPBE": 0.29}, "agreement": "The slab's 3 methods with dispersion agree on the sign, and span 0.56 eV, or 33% of r²SCAN+rVV10's value. RPBE, without dispersion, has the opposite sign to r²SCAN+rVV10."}, {"quantity": "reverse barrier", "definition": "The energy of saddle 2 less that of the path's end. It's the largest such rise on the way back from the path's end.", "eV": {"r²SCAN+rVV10": 1.09, "HSE06-D3(BJ)": 1.32, "rev-vdW-DF2": 0.99, "RPBE": 1.08}, "agreement": "The slab's 3 methods with dispersion span 0.33 eV, or 30% of r²SCAN+rVV10's value.", "zero_point_term_to_add_eV": {"r²SCAN+rVV10": -0.04}}, {"quantity": "largest rise", "definition": "Each method's own largest rise from one state to a later one, between the reactants and the products, among the path's states that it calculated. In r²SCAN+rVV10 it's from the path's end to the products apart.", "eV": {"r²SCAN+rVV10": 1.69, "HSE06-D3(BJ)": 1.36, "rev-vdW-DF2": 1.36, "RPBE": 1.14}, "agreement": "The slab's 3 methods with dispersion span 0.33 eV, or 20% of r²SCAN+rVV10's value."}, {"quantity": "adsorption energy", "definition": "The energy of the path's start less that of the reactants apart. It's negative where the gas binds. That state is a chemically bound adduct, with Al145–F144 formed. Only places near the reacting sites were searched.", "eV": {"r²SCAN+rVV10": -2.54, "HSE06-D3(BJ)": -2.15, "rev-vdW-DF2": -2.36, "RPBE": -0.85}, "agreement": "The slab's 3 methods with dispersion agree on the sign, and span 0.39 eV, or 15% of r²SCAN+rVV10's value. RPBE, without dispersion, has the same sign as r²SCAN+rVV10."}, {"quantity": "reaction energy", "definition": "The energy of the products apart less that of the reactants apart. It's negative where the step releases energy. The surface after was relaxed from this path's end, and may not be in its lowest form.", "eV": {"r²SCAN+rVV10": -1.08, "HSE06-D3(BJ)": -1.08, "rev-vdW-DF2": -1.14, "RPBE": -0.86}, "agreement": "The slab's 3 methods with dispersion agree on the sign, and span 0.06 eV, or 6% of r²SCAN+rVV10's value. RPBE, without dispersion, has the same sign as r²SCAN+rVV10."}, {"quantity": "reaction energy before anything leaves", "definition": "The energy of the path's end less that of the reactants apart.", "eV": {"r²SCAN+rVV10": -2.77, "HSE06-D3(BJ)": -2.44, "rev-vdW-DF2": -2.49, "RPBE": -0.79}, "agreement": "The slab's 3 methods with dispersion agree on the sign, and span 0.33 eV, or 12% of r²SCAN+rVV10's value. RPBE, without dispersion, has the same sign as r²SCAN+rVV10."}, {"quantity": "desorption energy of what leaves", "definition": "The energy of the products apart less that of the path's end. It includes the surface's relaxation afterwards, and no barrier to it was searched for.", "eV": {"r²SCAN+rVV10": 1.69, "HSE06-D3(BJ)": 1.36, "rev-vdW-DF2": 1.36, "RPBE": -0.07}, "agreement": "The slab's 3 methods with dispersion agree on the sign, and span 0.33 eV, or 20% of r²SCAN+rVV10's value. RPBE, without dispersion, has the opposite sign to r²SCAN+rVV10."}, {"quantity": "reaction energy once the surface has settled", "definition": "The same equation's energy, with the surface after in the lowest form that a separate search found for the ligand on that atom. It was relaxed by DFT, at a cutoff of 570 eV throughout, and no path to it was calculated. This record's doubts don't cover that form. In that form, 1 of the surface's own O has changed site. That state's energy includes this, on which the methods can differ much. r²SCAN+rVV10 chose that product, and in RPBE the path's own is lower.", "eV": {"r²SCAN+rVV10": -1.22, "rev-vdW-DF2": -1.12, "RPBE": -0.46, "HSE06-D3(BJ)": -1.05, "ωB97M-V": -1.24}, "agreement": "The slab's 4 methods with dispersion agree on the sign, and span 0.19 eV, or 16% of r²SCAN+rVV10's value. RPBE, without dispersion, has the same sign as r²SCAN+rVV10."}, {"quantity": "energy of the deepest bound state that a separate search found", "definition": "From the reactants apart. The potential proposed it, and DFT relaxed it. The way into it wasn't calculated. In it the exchange is done, and the molecule that is to leave is still adsorbed. It has the bonds Zn131–N146 1.99, Zn132–F138 2.20, Zn132–N164 2.04, Zn133–N146 1.98, F138–Al145 1.75, F140–Al145 1.71, Al145–N155 1.77 and Al145–N164 1.89 Å.", "eV": {"r²SCAN+rVV10": -3.54, "HSE06-D3(BJ)": -3.32, "rev-vdW-DF2": -3.03, "RPBE": -0.99}, "agreement": "The slab's 3 methods with dispersion agree on the sign, and span 0.51 eV, or 14% of r²SCAN+rVV10's value. RPBE, without dispersion, has the same sign as r²SCAN+rVV10."}, {"quantity": "rise from that state", "definition": "The energy of the leaving gas and the surface after the step, less that state's. It is the leaving molecule's desorption (with any later settling of the surface), after the exchange, from the most strongly bound state that a separate search found. It matters only if the molecule reaches that state. The other values count from the path's own states.", "eV": {"r²SCAN+rVV10": 2.47, "HSE06-D3(BJ)": 2.24, "rev-vdW-DF2": 1.9, "RPBE": 0.12}, "agreement": "The slab's 3 methods with dispersion span 0.57 eV, or 23% of r²SCAN+rVV10's value."}], "notes": ["The potential also found a route to the products apart with no saddle, whose top it puts at -1.4 eV, so the gas may be able to leave without crossing this one.", "No rate is given, since the barrier or the vibrations that were calculated don't support one.", "HSE06-D3(BJ)'s values are less sure, since the program warned of the path's start, saddle 1, saddle 2 and the path's end (gap may close, unstable filling)."], "states": {"about": "All of these are r²SCAN+rVV10's, unless a key names another method. An atom's number is its place in the cell, and a bonded neighbour is any atom within about 1.3 times the sum of the covalent radii, which at a saddle can be a mere contact. Energies count from the surface before the step, with any arriving gas far away. An imaginary wavenumber is from DFT's curvature along a direction that the optimiser's model gave, so its size is a lower limit. Atoms' moments are Hirshfeld's. A slab's gap and edges are those of the whole thin slab at its k-points, surface states and underside included, so they aren't the material's own. Where a molecule has no bound empty level, its LUMO is a state of its box. The dipole is the whole cell's, and is positive where its positive end is on top.", "in_order": [{"state": "the surface before the step", "is": "a minimum", "bonded_neighbours_Å": {"Zn131": "F139 1.92, F144 1.94, F122 2.08, F107 2.23, O117 2.01", "F138": "Zn130 1.92, Zn133 1.95"}, "bader_charges_e": {"Zn131": 1.46, "F138": -0.74}, "gap_eV": {"r²SCAN+rVV10": 1.79, "HSE06-D3(BJ)": 3.08}, "band_edges_from_the_vacuum_eV": {"r²SCAN+rVV10": {"highest_filled": -7.93, "lowest_empty": -6.14}, "HSE06-D3(BJ)": {"highest_filled": -8.88, "lowest_empty": -5.8}}, "dipole_e_Å": -0.04}, {"state": "the arriving gas", "is": "a molecule of AlC₆H₁₈N₃", "lengths_Å": {"Al145–N146": 1.78}, "bonded_neighbours_Å": {"Al145": "N164 1.78, N146 1.78, N155 1.78", "N146": "C147 1.45, C148 1.45, Al145 1.78"}, "bader_charges_e": {"Al145": 2.46, "N146": -1.51}, "homo_lumo_gap_eV": {"r²SCAN+rVV10": 4.43, "HSE06-D3(BJ)": 4.91}}, {"state": "the path's start", "is": "a minimum", "energy_eV": -2.54, "lengths_Å": {"N146–Zn131": 2.0, "Al145–F138": 4.06, "Al145–N146": 1.92}, "bonded_neighbours_Å": {"Zn131": "F139 1.96, F122 2.09, O117 1.96, N146 2.00", "F138": "Zn130 1.85, Zn133 2.03", "Al145": "F144 1.74, N164 1.81, N155 1.81, N146 1.92", "N146": "C147 1.48, C148 1.49, Al145 1.92, Zn131 2.00"}, "bader_charges_e": {"Zn131": 1.32, "F138": -0.75, "Al145": 2.53, "N146": -1.37, "sum over the atoms from the gas": 0.65}, "moments_muB": {"cell": -0.44, "Zn131": 0.0}, "gap_eV": {"r²SCAN+rVV10": 0.01, "HSE06-D3(BJ)": 0.02}, "dipole_e_Å": 1.07, "other_bonds_since_the_reactants": "F106–Zn133, F107–Zn136 and F144–Al145 formed, and F106–Zn130, F107–Zn131 and Zn131–F144 parted"}, {"state": "saddle 1", "is": "a saddle", "energy_eV": -1.73, "lengths_Å": {"N146–Zn131": 2.01, "Al145–F138": 2.26, "Al145–N146": 2.03}, "angles_deg": {"Al145–N146–Zn131": 118, "N146–Al145–F138": 129}, "imaginary_wavenumber_per_cm": 76, "bonded_neighbours_Å": {"Zn131": "F139 1.94, F122 2.11, O117 1.99, N146 2.01", "F138": "Zn130 1.89, Al145 2.26", "Al145": "F144 1.77, F138 2.26, N155 1.84, N164 1.86, N146 2.03", "N146": "C148 1.48, C147 1.49, Zn131 2.01, Al145 2.03"}, "bader_charges_e": {"Zn131": 1.32, "F138": -0.81, "Al145": 2.54, "N146": -1.31}, "moments_muB": {"cell": 0.51, "Zn131": 0.0}, "gap_eV": {"r²SCAN+rVV10": 0.01, "HSE06-D3(BJ)": 0.03}, "dipole_e_Å": 1.24, "other_bonds_since_the_reactants": "F106–Zn133, F107–Zn136 and F144–Al145 formed, and F106–Zn130, F107–Zn131, Zn131–F144 and Zn133–F138 parted"}, {"state": "intermediate 1", "is": "a minimum", "energy_eV": -1.8, "lengths_Å": {"N146–Zn131": 2.02, "Al145–F138": 1.89, "Al145–N146": 2.1}, "other_bonds_since_the_reactants": "F106–Zn133, F107–Zn136 and F144–Al145 formed, and F106–Zn130, F107–Zn131, Zn131–F144 and Zn133–F138 parted"}, {"state": "saddle 2", "is": "a saddle", "energy_eV": -1.68, "lengths_Å": {"N146–Zn131": 2.07, "Al145–F138": 1.82, "Al145–N146": 2.35}, "angles_deg": {"Al145–N146–Zn131": 142, "N146–Al145–F138": 121}, "imaginary_wavenumber_per_cm": 69, "bonded_neighbours_Å": {"Zn131": "F139 1.89, F122 2.08, O117 1.98, N146 2.07", "F138": "Al145 1.82, Zn130 1.91", "Al145": "F144 1.80, F138 1.82, N155 1.83, N164 1.86, N146 2.35", "N146": "C148 1.48, C147 1.49, Zn131 2.07, Al145 2.35"}, "bader_charges_e": {"Zn131": 1.33, "F138": -0.84, "Al145": 2.55, "N146": -1.26}, "moments_muB": {"cell": 0.38, "Zn131": 0.0}, "gap_eV": {"r²SCAN+rVV10": 0.02, "HSE06-D3(BJ)": 0.04}, "dipole_e_Å": 1.22, "other_bonds_since_the_reactants": "F106–Zn133, F107–Zn136 and F144–Al145 formed, and F106–Zn130, F107–Zn131, Zn131–F144 and Zn133–F138 parted"}, {"state": "the path's end", "is": "a minimum", "energy_eV": -2.77, "lengths_Å": {"N146–Zn131": 1.97, "Al145–F138": 1.74, "Al145–N146": 3.86}, "bonded_neighbours_Å": {"Zn131": "F139 1.97, F107 2.12, F122 2.15, N146 1.97, O117 2.04", "F138": "Al145 1.74, Zn130 1.94", "Al145": "F138 1.74, F144 1.75, N164 1.79, N155 1.80", "N146": "C148 1.47, C147 1.47, Zn133 1.96, Zn131 1.97"}, "bader_charges_e": {"Zn131": 1.35, "F138": -0.85, "Al145": 2.55, "N146": -1.19}, "moments_muB": {"cell": 0.3, "Zn131": 0.0}, "gap_eV": {"r²SCAN+rVV10": 0.02, "HSE06-D3(BJ)": 0.04}, "dipole_e_Å": 0.89, "other_bonds_since_the_reactants": "Zn133–N146 and F144–Al145 formed, and Zn131–F144 and Zn133–F138 parted"}, {"state": "the surface after the step", "is": "a minimum", "lengths_Å": {"N146–Zn131": 1.99}, "bonded_neighbours_Å": {"Zn131": "F139 1.97, F122 2.12, F107 2.23, N146 1.99, O117 2.05", "N146": "C148 1.47, C147 1.47, Zn133 1.97, Zn131 1.99"}, "bader_charges_e": {"Zn131": 1.36, "N146": -1.18}, "gap_eV": {"r²SCAN+rVV10": 1.04, "HSE06-D3(BJ)": 2.07}, "band_edges_from_the_vacuum_eV": {"r²SCAN+rVV10": {"highest_filled": -6.57, "lowest_empty": -5.53}, "HSE06-D3(BJ)": {"highest_filled": -7.28, "lowest_empty": -5.21}}, "dipole_e_Å": 0.4, "other_bonds_since_the_reactants": "Zn130–F144 and Zn133–N146 formed, and Zn131–F144 parted"}, {"state": "the leaving gas", "is": "a molecule of AlC₄H₁₂N₂F", "lengths_Å": {"Al145–F138": 1.65}, "bonded_neighbours_Å": {"F138": "Al145 1.65", "Al145": "F138 1.65, N164 1.76, N155 1.76"}, "bader_charges_e": {"F138": -0.89, "Al145": 2.5}, "homo_lumo_gap_eV": {"r²SCAN+rVV10": 4.42, "HSE06-D3(BJ)": 5.02}}]}, "structures": {"about": "Positions in Å of the reacting groups and the atoms that hold them, with the vacuum along +z. The minima and saddles are r²SCAN+rVV10's. The slab is periodic in its plane, so two bonded atoms may be printed a cell apart.", "the path's start": "F107 -1.31 4.31 15.75; O117 0.63 7.07 16.40; F122 1.98 4.48 16.91; Zn130 3.89 11.28 17.61; Zn131 0.51 5.68 17.79; Zn133 2.02 8.34 17.35; F138 2.83 9.93 18.30; F139 -1.02 4.50 18.12; F144 0.89 8.26 19.00; Al145 0.53 7.35 20.43; N146 1.12 5.68 19.69; C147 0.63 4.49 20.44; C148 2.60 5.64 19.74; H149 1.04 4.51 21.45; H150 0.95 3.57 19.95; H151 -0.46 4.49 20.49; H152 2.98 4.71 19.29; H153 2.96 5.67 20.77; H154 3.04 6.48 19.19; N155 -1.22 7.35 20.89; C156 -1.74 8.36 21.79; C157 -2.29 6.58 20.31; H158 -0.93 8.95 22.23; H159 -2.32 7.90 22.61; H160 -2.41 9.05 21.27; H161 -1.93 5.88 19.56; H162 -2.82 6.00 21.09; H163 -3.04 7.23 19.85; N164 1.59 7.98 21.76; C165 2.85 8.66 21.53; C166 1.38 7.68 23.15; H167 3.71 8.05 21.85; H168 2.90 9.59 22.11; H169 2.97 8.91 20.48; H170 1.39 8.60 23.77; H171 2.16 7.02 23.56; H172 0.41 7.19 23.30", "saddle 1": "F107 -1.34 4.25 15.86; O117 0.59 7.06 16.27; F122 2.04 4.53 16.96; Zn130 3.93 11.23 17.70; Zn131 0.67 5.86 17.86; Zn133 2.05 8.26 16.95; F138 3.03 9.78 18.52; F139 -0.63 4.48 18.26; F144 0.91 8.65 18.49; Al145 1.94 8.37 19.90; N146 1.49 6.40 19.62; C147 0.46 6.08 20.64; C148 2.63 5.48 19.83; H149 0.83 6.28 21.65; H150 0.17 5.02 20.58; H151 -0.44 6.68 20.48; H152 2.34 4.44 19.67; H153 3.02 5.56 20.85; H154 3.45 5.73 19.15; N155 0.90 9.31 21.08; C156 1.37 10.17 22.13; C157 -0.51 9.55 20.82; H158 2.45 10.10 22.25; H159 0.89 9.94 23.09; H160 1.14 11.23 21.91; H161 -0.89 8.92 20.02; H162 -1.11 9.35 21.72; H163 -0.70 10.59 20.54; N164 3.59 8.20 20.75; C165 4.89 8.14 20.13; C166 3.66 7.86 22.15; H167 5.36 7.16 20.29; H168 5.57 8.89 20.56; H169 4.82 8.31 19.06; H170 4.30 8.56 22.70; H171 4.10 6.86 22.29; H172 2.67 7.86 22.61", "saddle 2": "F107 -1.28 4.34 15.90; O117 0.52 7.08 16.22; F122 2.00 4.54 16.94; Zn130 4.00 11.29 17.65; Zn131 0.55 5.79 17.72; Zn133 1.97 7.99 17.20; F138 3.42 9.88 18.80; F139 -0.63 4.46 18.35; F144 1.14 9.29 18.38; Al145 2.18 9.02 19.82; N146 1.44 6.86 19.26; C147 0.24 6.97 20.15; C148 2.32 5.80 19.80; H149 0.53 7.33 21.15; H150 -0.26 6.00 20.28; H151 -0.48 7.68 19.74; H152 1.83 4.82 19.79; H153 2.60 6.01 20.84; H154 3.24 5.74 19.21; N155 1.19 10.10 20.91; C156 1.74 10.85 22.01; C157 -0.16 10.54 20.61; H158 2.78 10.58 22.19; H159 1.16 10.70 22.94; H160 1.71 11.93 21.80; H161 -0.58 9.99 19.77; H162 -0.82 10.40 21.49; H163 -0.19 11.61 20.36; N164 3.49 8.32 20.94; C165 4.76 7.87 20.44; C166 3.33 8.04 22.34; H167 4.95 6.82 20.70; H168 5.59 8.45 20.88; H169 4.83 7.96 19.36; H170 4.10 8.55 22.94; H171 3.44 6.96 22.55; H172 2.35 8.35 22.70", "the path's end": "F107 -1.11 4.66 15.84; O117 0.54 7.04 16.27; F122 1.87 4.44 16.84; Zn130 3.81 11.16 17.37; Zn131 0.06 5.43 17.43; Zn133 1.89 7.41 17.83; F138 3.75 9.79 18.73; F139 -1.24 4.24 18.30; F144 1.36 9.15 18.70; Al145 2.50 9.62 19.94; N146 0.87 6.24 19.04; C147 -0.16 6.91 19.84; C148 1.61 5.29 19.88; H149 0.29 7.45 20.68; H150 -0.86 6.17 20.25; H151 -0.72 7.63 19.24; H152 0.95 4.49 20.23; H153 2.02 5.80 20.75; H154 2.44 4.84 19.32; N155 1.81 11.12 20.66; C156 2.48 11.82 21.72; C157 0.70 11.86 20.11; H158 3.30 11.23 22.13; H159 1.78 12.06 22.54; H160 2.90 12.78 21.37; H161 0.22 11.30 19.31; H162 -0.06 12.06 20.88; H163 1.01 12.84 19.72; N164 3.16 8.38 21.05; C165 4.32 7.56 20.77; C166 2.70 8.23 22.42; H167 4.13 6.50 20.95; H168 5.17 7.84 21.42; H169 4.64 7.67 19.74; H170 3.50 8.44 23.14; H171 2.36 7.20 22.62; H172 1.86 8.90 22.62", "the deeper bound state": "F107 -1.08 4.81 15.85; O117 0.63 7.23 16.22; F122 1.65 4.67 16.54; Zn131 0.16 5.68 17.49; Zn132 4.98 3.20 17.88; Zn133 1.98 7.89 17.73; F138 2.80 3.25 18.20; F139 -0.98 4.25 18.28; F140 2.42 0.79 18.84; Al145 2.92 2.23 19.61; N146 0.90 6.78 18.97; C147 -0.15 7.49 19.72; C148 1.74 6.02 19.91; H149 0.28 8.18 20.45; H150 -0.80 6.78 20.25; H151 -0.78 8.08 19.04; H152 1.16 5.22 20.39; H153 2.14 6.67 20.69; H154 2.58 5.56 19.38; N155 1.89 2.59 21.01; C156 2.19 3.22 22.27; C157 0.48 2.27 20.89; H158 3.24 3.49 22.35; H159 1.95 2.56 23.12; H160 1.61 4.14 22.42; H161 0.26 1.76 19.95; H162 0.15 1.60 21.70; H163 -0.15 3.18 20.94; N164 4.81 2.16 19.62; C165 5.41 0.81 19.65; C166 5.42 2.94 20.73; H167 5.18 0.32 20.61; H168 6.50 0.88 19.56; H169 5.04 0.18 18.84; H170 6.49 3.07 20.56; H171 5.29 2.39 21.67; H172 4.97 3.92 20.82"}, "notes_on_the_results": {"doubts": ["The highest saddle lies 0.7 eV above the top of the potential's best path. Either the potential is that far off here, or DFT has lost a lower route.", "In the path's start, saddle 1, intermediate 1, saddle 2 and the path's end the gap has closed, or nearly, so electrons have probably moved in a way that this functional and cell describe poorly.", "DFT also converged a saddle 0.50 eV lower, on a proposed path that the kept run didn't follow. That may belong to only a part of the step or lead to a poorer product, or the barrier may be that much lower.", "In the deeper bound state the gap has nearly closed, so electrons may have passed, and its energy is less reliable."]}, "run_times": ["search for a molecule's low forms with the learned potential OrbMol-v2, 2 runs (20 to 28 atoms): 76 to 80 s each on 8 vCPUs (AMD EPYC, Intel Xeon).", "search for the step's paths with the learned potential PET-MAD and D3(BJ) (172 atoms): 9,385 s on 16 vCPUs (AMD EPYC).", "r²SCAN+rVV10 relaxation, with the learned potential PET-MAD choosing the steps, 16 runs (144 to 172 atoms): 44 to 733 s each on 16 vCPUs (AMD EPYC, Intel Xeon).", "r²SCAN+rVV10 single point, with a search for lower electronic states, 26 runs (144 to 172 atoms): 83 to 1,547 s each on 16 vCPUs (AMD EPYC, Intel Xeon, Intel Xeon 6975P-C).", "r²SCAN+rVV10 relaxation of a molecule in the DFT code, with the learned potential PET-MAD choosing the steps, 3 runs (20 to 28 atoms): 55 to 72 s each on 8 vCPUs (AMD EPYC 9755, Intel Xeon).", "r²SCAN+rVV10 single point of a molecule in the DFT code, with a search for lower electronic states, 3 runs (20 to 28 atoms): 38 to 79 s each on 8 vCPUs (AMD EPYC, Intel Xeon).", "r²SCAN+rVV10 search for saddles and their ends in the DFT code, with the learned potential PET-MAD choosing the steps, 2 runs (172 atoms): 2,283 to 8,790 s each on 16 vCPUs (Intel Xeon).", "rev-vdW-DF2 single point of a molecule in the DFT code, with a search for lower electronic states, 3 runs (20 to 28 atoms): 28 to 35 s each on 8 vCPUs (AMD EPYC, AMD EPYC 9755).", "RPBE single point of a molecule in the DFT code, with a search for lower electronic states, 3 runs (20 to 28 atoms): 17 to 25 s each on 8 vCPUs (AMD EPYC, AMD EPYC 9755).", "HSE06-D3(BJ) single point of a molecule in the DFT code, with a search for lower electronic states, 2 runs (20 to 28 atoms): 13 s each on one H100.", "rev-vdW-DF2 single point, with a search for lower electronic states, 4 runs (144 to 172 atoms): 48 to 381 s each on 16 vCPUs (AMD EPYC, AMD EPYC 9755).", "RPBE single point, with a search for lower electronic states, 4 runs (144 to 172 atoms): 33 to 56 s each on 16 vCPUs (AMD EPYC).", "HSE06-D3(BJ) single point, with a search for lower electronic states, 2 runs (144 to 172 atoms): 15 to 22 s each on one H100.", "rev-vdW-DF2 single points on 5 structures in the DFT code, with a search for lower electronic states (172 atoms): 941 s on 16 vCPUs (AMD EPYC).", "RPBE single points on 5 structures in the DFT code, with a search for lower electronic states (172 atoms): 1,424 s on 16 vCPUs (AMD EPYC).", "HSE06-D3(BJ) single points on 5 structures in the DFT code, with a search for lower electronic states (172 atoms): 192 s on one H100.", "r²SCAN+rVV10 force constants by finite differences in the DFT code, 6 runs (144 to 172 atoms): 726 to 2,388 s each on 16 vCPUs (AMD EPYC, Intel Xeon).", "r²SCAN+rVV10 force constants by finite differences in the DFT code, 2 runs (20 to 28 atoms): 331 to 470 s each on 8 vCPUs (AMD EPYC 9755).", "search for bound states with the learned potential PET-MAD and D3(BJ) (172 atoms): 548 s on 16 vCPUs (AMD EPYC).", "HSE06-D3(BJ) single point, with a search for lower electronic states, 2 runs (144 to 152 atoms): 15 to 22 s each on one H200.", "ωB97M-V single point, with a search for lower electronic states, 2 runs (144 to 152 atoms): 29 to 39 s each on one H200.", "search for low forms with the learned potential PET-MAD and D3(BJ) (152 atoms): 1,129 s on 16 vCPUs (AMD EPYC).", "r²SCAN+rVV10 relaxation of a molecule in the DFT code, with the learned potential OrbMol-v2 choosing the steps, 2 runs (20 to 28 atoms): 33 to 34 s each on 16 vCPUs (AMD EPYC).", "r²SCAN+rVV10 single point of a molecule in the DFT code, with a search for lower electronic states, 2 runs (20 to 28 atoms): 36 to 44 s each on 16 vCPUs (AMD EPYC).", "rev-vdW-DF2 single point of a molecule in the DFT code, with a search for lower electronic states (28 atoms): 29 s on 16 vCPUs (AMD EPYC).", "RPBE single point of a molecule in the DFT code, with a search for lower electronic states (28 atoms): 14 s on 16 vCPUs (AMD EPYC).", "HSE06-D3(BJ) single point of a molecule in the DFT code, with a search for lower electronic states (28 atoms): 14 s on one H200.", "ωB97M-V single point of a molecule in the DFT code, with a search for lower electronic states, 2 runs (20 to 28 atoms): 16 to 25 s each on one H200.", "a run of the DFT code that needed more memory (20 atoms): 30 s on 8 vCPUs (AMD EPYC).", "HSE06-D3(BJ) single point of a molecule in the DFT code, with a search for lower electronic states (20 atoms): 99 s on 16 vCPUs (Intel Xeon)."]}